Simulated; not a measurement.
{"formula": "LiSn2BrCl4", "space_group": "C2/m", "property": "effective masses", "method": {"name": "r²SCAN+rVV10 without spin–orbit coupling or phonons, as the bare bands' conductivity masses, averaged over each edge's carriers at 300 K", "program": "The DFT code and BoltzTraP2 26.3.1", "known_error": "In our tests against HSE06 with spin–orbit coupling, r²SCAN's mean masses were 8% off for the electrons of 12 semiconductors and 13% off for the holes of nine, which were mostly too light."}, "notes": ["A carrier's mass is the harmonic mean over directions.", "The distance to the next band is the least at one k-point, among the states within 0.1 eV of the edge.", "Spin–orbit coupling on its heavy atoms can change the masses markedly.", "Coordinates of k are in the reciprocal axes of the conventional cell.", "The remaining notes are on the crystal's structure and ground state.", "The gap of a halide in r²SCAN+rVV10 is typically 25 to 35% too narrow, by our tests.", "With spin–orbit coupling a gap in r²SCAN+rVV10 is usually too narrow, so it needn't be nearer the real one than the gap without."], "structure": {"cell": {"a": 12.23, "b": 3.956, "c": 8.868, "beta": 114.95}, "sites": [["Li", "2a", 0, 0, 0], ["Sn", "4i", 0.1904, 0, 0.7324], ["Br", "2d", 0, 0.5, 0.5], ["Cl", "4i", 0.1619, 0, 0.297], ["Cl", "4i", 0.3805, 0, 0.0549]], "relaxed_in": "r²SCAN+rVV10", "starting_structure": "a calculated one from the Alexandria database"}, "values": {"electron_mass_mₑ": 0.49, "electron_masses_by_direction_mₑ": {"along b": 0.37, "at 15° from [101]": 0.39, "at 5° from [10−1]": 1.1}, "electron_density_of_states_mass_mₑ": 0.53, "effective_density_of_conduction_states_at_300_K_per_cm3": 9.6e+18, "conduction_bottom_at": "zone-boundary point k = (1, 0, 0)", "distance_to_the_next_conduction_band_eV": 0.32, "hole_mass_mₑ": 1.5, "hole_masses_by_direction_mₑ": {"along b": 0.91, "at 10° from the normal to the bc plane": 1.3, "at 10° from c": 8.3}, "hole_density_of_states_mass_mₑ": 2.2, "effective_density_of_valence_states_at_300_K_per_cm3": 8e+19, "valence_top_at": "zone-boundary point k = (1, 0, 0)", "distance_to_the_next_valence_band_eV": 0.66}, "ground_state": {"method": "r²SCAN+rVV10", "program": "dft", "energy_above_hull_meV_per_atom": 35, "magnetic_order": "none"}, "run_times": {"this_property": ["r²SCAN+rVV10 single point with band energies, 5 runs (8 atoms, 54 k-points): from 6 s (bands at 320 k-points) to 12 s (bands at 85 k-points) on 16 vCPUs, summing to 43 s.", "BoltzTraP2, band interpolation and Boltzmann transport (8 atoms, 4 bands, 592 irreducible k-points): 5 s on 4 vCPUs (AMD EPYC).", "Together these used 12 vCPU-minutes."]}}